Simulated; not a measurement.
{"formula": "C7H5ClN2O2", "space_group": "P-1", "property": "electric field gradients and quadrupole couplings", "method": {"name": "r²SCAN+rVV10", "program": "dft", "known_error": "In our tests on 74 crystals, 83 quadrupole couplings of various elements lay typically 10% from the measured ones, and within 25% four times in five, though small ones can be far off."}, "notes": ["The gradients are for atoms at rest. Vzz is the tensor's principal value of largest size. A coupling is the size of eQVzz/h, for the isotope's tabulated quadrupole moment Q (Stone, IAEA, INDC(NDS)-0833, 2021). A site's number counts its element's sites in the structure's order.", "Our tests had no ²H, and no ¹⁴N in a molecule. Where water or a CH₃, NH₃ or NH₄ group turns, a measured coupling is an average, and can be far smaller.", "The remaining notes are on the crystal's structure and ground state.", "In a crystal of molecules, the gap in r²SCAN+rVV10 was typically 35 to 45% narrower than by G₀W₀ in our tests."], "values": {"sites": {"C1": {"Vzz_1e21_V_per_m2": -2.21, "asymmetry": 0.37}, "C2": {"Vzz_1e21_V_per_m2": 1.44, "asymmetry": 0.24}, "C3": {"Vzz_1e21_V_per_m2": 2.78, "asymmetry": 0.2}, "C4": {"Vzz_1e21_V_per_m2": 1.82, "asymmetry": 0.48}, "C5": {"Vzz_1e21_V_per_m2": -3.26, "asymmetry": 0.0}, "C6": {"Vzz_1e21_V_per_m2": 5.13, "asymmetry": 0.1}, "C7": {"Vzz_1e21_V_per_m2": 4.67, "asymmetry": 0.42}, "H1": {"Vzz_1e21_V_per_m2": 2.66, "asymmetry": 0.07, "isotope": "2H", "quadrupole_coupling_size_MHz": 0.184, "highest_NQR_line_MHz": 0.141}, "H2": {"Vzz_1e21_V_per_m2": 2.54, "asymmetry": 0.06, "isotope": "2H", "quadrupole_coupling_size_MHz": 0.176, "highest_NQR_line_MHz": 0.135}, "H3": {"Vzz_1e21_V_per_m2": 2.66, "asymmetry": 0.09, "isotope": "2H", "quadrupole_coupling_size_MHz": 0.184, "highest_NQR_line_MHz": 0.142}, "H4": {"Vzz_1e21_V_per_m2": 2.9, "asymmetry": 0.16, "isotope": "2H", "quadrupole_coupling_size_MHz": 0.2, "highest_NQR_line_MHz": 0.158}, "H5": {"Vzz_1e21_V_per_m2": 2.77, "asymmetry": 0.1, "isotope": "2H", "quadrupole_coupling_size_MHz": 0.191, "highest_NQR_line_MHz": 0.148}, "O1": {"Vzz_1e21_V_per_m2": 17.4, "asymmetry": 0.66, "isotope": "17O", "quadrupole_coupling_size_MHz": 10.8, "highest_NQR_line_MHz": 3.02}, "O2": {"Vzz_1e21_V_per_m2": -16.8, "asymmetry": 0.05, "isotope": "17O", "quadrupole_coupling_size_MHz": 10.4, "highest_NQR_line_MHz": 3.12}, "N1": {"Vzz_1e21_V_per_m2": -8.13, "asymmetry": 0.28, "isotope": "14N", "quadrupole_coupling_size_MHz": 4.02, "highest_NQR_line_MHz": 3.29}, "N2": {"Vzz_1e21_V_per_m2": -5.37, "asymmetry": 0.55, "isotope": "14N", "quadrupole_coupling_size_MHz": 2.66, "highest_NQR_line_MHz": 2.35}, "Cl": {"Vzz_1e21_V_per_m2": 37.7, "asymmetry": 0.11, "Vzz_axis": "towards a neighbouring C", "isotope": "35Cl", "quadrupole_coupling_size_MHz": 74.4, "highest_NQR_line_MHz": 37.3}}}, "structure": {"cell": {"a": 5.961, "b": 7.75, "c": 9.119, "alpha": 68.99, "beta": 73.66, "gamma": 86.26}, "sites": [["C", "2i", 0.088, 0.2248, 0.4144], ["C", "2i", 0.0854, 0.7364, 0.3459], ["C", "2i", 0.1057, 0.1869, 0.5735], ["C", "2i", 0.1181, 0.6747, 0.5974], ["C", "2i", 0.1393, 0.7369, 0.1859], ["C", "2i", 0.2356, 0.227, 0.1432], ["C", "2i", 0.2353, 0.5989, 0.7232], ["H", "2i", 0.0775, 0.1687, 0.1382], ["H", "2i", 0.1631, 0.623, 0.8384], ["H", "2i", 0.2406, 0.378, 0.0903], ["H", "2i", 0.3668, 0.5869, 0.4204], ["H", "2i", 0.3903, 0.1754, 0.0778], ["O", "2i", 0.2486, 0.1688, 0.3086], ["O", "2i", 0.4137, 0.5102, 0.7041], ["N", "2i", 0.1775, 0.7365, 0.0542], ["N", "2i", 0.2154, 0.653, 0.4499], ["Cl", "2i", 0.3195, 0.0697, 0.6533]], "relaxed_in": "r²SCAN+rVV10", "starting_structure": "a measured one from the Crystallography Open Database"}, "ground_state": {"method": "r²SCAN+rVV10", "program": "dft", "energy_above_hull_meV_per_atom": 395, "magnetic_order": "none"}, "notes_on_the_results": {"notes": ["By Löwdin's projections, Cl's p orbital along the axis of Vzz holds 1.24 electrons, and the two across it 1.93 each on average. These counts move charge from anions to cations, so they compare only between sites with like neighbours, and to about 0.03 electron. In our tests such counts followed large changes of a gradient, but not always those of about 10%.", "The remaining notes are on the crystal's structure and ground state.", "Its volume ends 8% smaller than in the measured structure from which it began. The calculation leaves out thermal and zero-point expansion."]}, "run_times": {"this_property": ["r²SCAN+rVV10 single point with electric field gradients (34 atoms, 112 k-points): 40 s on 16 vCPUs (Intel Xeon).", "r²SCAN+rVV10 single point (34 atoms, 112 k-points): 13 s on 16 vCPUs (AMD EPYC).", "Together these used 14 vCPU-minutes."]}}